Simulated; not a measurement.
{"formula": "KH", "space_group": "Fm-3m", "property": "relaxed structure and ground state", "method": {"name": "PBE", "program": "VASP 6.6.1", "in_general": "The crystal is relaxed with density functional theory in VASP, a plane-wave PAW code, using PBE, a GGA functional, with spin. DFT starts from a learned potential's guess (PET-MAD or PET-OMat) where that lies near the starting structure, and from the starting structure too where the guess goes far. A few collinear magnetic orders are tried wherever a moment survives, and the relaxation keeps the starting symmetry unless such an order lowers it. All this is at 0 K, for perfectly ordered crystals, without zero-point energy, spin–orbit coupling, a Hubbard U or long-range dispersion forces. VASP gives the energies, forces and stresses, and our own optimiser moves the atoms and the cell, with the stress corrected for the finite cutoff."}, "structure": {"cell": {"a": 5.694}, "sites": [["K", "4a", 0, 0, 0], ["H", "4b", 0.5, 0.5, 0.5]], "relaxed_in": "PBE", "starting_structure": "a measured one from the Crystallography Open Database", "before_relaxation": {"space_group": "Fm-3m", "cell": {"a": 5.7}, "sites": [["K", "4a", 0, 0, 0], ["H", "4b", 0.5, 0.5, 0.5]]}}, "values": {"volume_Å3_per_atom": 23.07, "density_g_per_cm3": 1.44, "formation_energy_eV_per_atom": -0.203, "band_gap_eV": 3.44, "least_direct_gap_eV": 3.44, "magnetic_order": "none"}, "measured": ["Measured at an unlisted temperature: a = 5.700 Å (Wyckoff, Crystal Structures, volume 1, 1963; COD 9008653). The relaxed volume is 0.3% smaller."], "notes_on_the_results": {"notes": ["Relaxed KH: space group Fm-3m, 2 atoms in the primitive cell, 23.07 Å³ per atom, 1.44 g/cm³", "Neighbours: K has 6 H at 2.85 Å [KH₆ octahedron]. H has 6 K at 2.85 Å.", "Formation energy: −0.203 eV per atom, from bcc K (space group Im-3m) and H₂ molecules.", "Magnetism: no moments survive from a start with parallel spins.", "Band gap (PBE): 3.44 eV, direct, at L."]}, "run_times": {"this_calculation": ["VASP, PBE single point (2 atoms, 5×5×5 k-mesh, spin-polarised, light settings): 6 s on 16 vCPUs (AMD EPYC).", "The learned potential PET-OMat, finite-difference Hessian to precondition DFT's relaxation, 2 runs (2 atoms): 9 to 10 s each on 4 vCPUs (Intel Xeon).", "VASP, PBE relaxation, 2 runs (2 atoms, 3 steps): 12 s (432 k-points) and 21 s (5×5×5 k-mesh) on 16 vCPUs.", "VASP, PBE single point with band energies (2 atoms, 6×6×6 k-mesh, bands at 63 k-points): 10 s on 16 vCPUs (AMD EPYC).", "Together these used 14 vCPU-minutes."]}}